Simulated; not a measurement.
{"formula": "RbBaSb", "space_group": "P6_3/mmc", "property": "band gap under pressure", "method": {"name": "r²SCAN+rVV10, from cells of slightly less and more volume with the shape and atoms relaxed, at 0 K", "program": "dft", "known_error": "In our tests of r²SCAN on nine mostly stiff crystals without moments, the gap's dE/d ln V was on average 1.0 eV from the measured one and its dE/dP 7 meV per GPa, though a soft crystal's error per GPa can be many times that."}, "notes": ["The slopes leave out spin–orbit coupling, which can change them.", "The remaining notes are on the crystal's structure and ground state.", "Without spin–orbit coupling, a narrow gap in r²SCAN+rVV10 of a compound of Sb, Te, Hg or Tl can be too wide as well as too narrow."], "structure": {"cell": {"a": 6.07, "c": 7.444}, "sites": [["Rb", "2a", 0, 0, 0], ["Ba", "2c", "1/3", "2/3", 0.25], ["Sb", "2d", "1/3", "2/3", 0.75]], "relaxed_in": "r²SCAN+rVV10", "starting_structure": "a calculated one from the Alexandria database"}, "values": {"gap_slope_with_pressure_meV_per_GPa": -52.3, "gap_slope_with_log_volume_eV": 1.3, "least_direct_gap_slope_with_log_volume_eV": -1.44, "hydrostatic_bulk_modulus_GPa": 24.8}, "ground_state": {"method": "r²SCAN+rVV10", "program": "dft", "energy_above_hull_meV_per_atom": 0, "band_gap_eV": 0.7, "band_gap_with_spin_orbit_eV": 0.67, "magnetic_order": "none"}, "notes_on_the_results": {"notes": ["With 2% less and more volume (steps of 0.02 in ln V), and the shape and atoms relaxed, the pressure changes by +0.52 and −0.47 GPa, which is a bulk modulus of 24.8 GPa. Each 1% of volume changes a by 0.28% and c by 0.43%.", "The r²SCAN+rVV10 gap changes by −27 meV when squeezed and by +25 meV when stretched, so dE/d ln V is 1.30 eV and dE/dP is −52.3 meV per GPa.", "The least direct gap changes by +27 meV when squeezed and by −31 meV when stretched, so its dE/d ln V is −1.44 eV and its dE/dP is 58.2 meV per GPa."]}, "run_times": {"this_property": ["r²SCAN+rVV10 relaxation in a fixed cell, 5 runs (6 atoms, 180 k-points, 1 step): 11 to 15 s each on 4 vCPUs (Intel Xeon), summing to 65 s.", "r²SCAN+rVV10 single point with band energies, 3 runs (6 atoms, bands at 31 k-points): from 11 s (5×5×5 k-mesh) to 11 s (100 k-points) on 4 vCPUs (Intel Xeon), summing to 33 s.", "Together these used 6.5 vCPU-minutes."]}}